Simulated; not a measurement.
{"formula": "AlSnSbO6", "space_group": "P-31c", "property": "point defect", "of": {"defect": "O vacancy"}, "method": {"name": "r²SCAN supercell at one k-point, searched from several starting structures in PBEsol, corrected for its size, and set against HSE06's band edges", "program": "VASP 6.6.1, with our DFT code for the band edges and the permittivity, and pydefect 0.10.1 for the correction", "known_error": "Seven anion vacancies' levels were 0.6 eV from measured ones on average; formation energies were 0.5 eV off for Schottky and Frenkel pairs, nearly all in halides, and a like calculation of neutral oxygen vacancies was 0.8 eV off."}, "notes": ["Charges from +2 to 0 were calculated, in a supercell of 72 atoms whose images lie 10.0 Å apart. There, at one mean-value k-point, away from Γ, VASP relaxed six defect structures with PBEsol, and then, with r²SCAN, the best at each charge that the defect held. A relaxation stops, often at its first step in the second functional, once it is predicted to gain under 4 meV more in the first or 8 meV in the second, and that gain is counted. One that runs out of steps may have up to 50 meV left. The size correction (after Kumagai and Oba) uses a static permittivity of 10.7 to 12.3 by axis.", "The remaining notes are on the crystal's structure and ground state.", "The gap in r²SCAN is typically 20 to 30% too narrow, by our tests."], "caution": "Some of these results are doubtful; see the notes after them.", "structure": {"cell": {"a": 4.997, "c": 8.867}, "sites": [["Al", "2c", "1/3", "2/3", 0.25], ["Sn", "2b", 0, 0, 0], ["Sb", "2d", "2/3", "1/3", 0.25], ["O", "12i", 0.0113, 0.3521, 0.1323]], "relaxed_in": "r²SCAN", "starting_structure": "a calculated one from the Alexandria database"}, "values": {"host_band_gap_eV": 3.56, "stable_charges": [2, 1, 0], "further_charges_may_be_stable": true, "transition_levels": [{"charges": "+2/+1", "above_valence_band_eV": 2.23, "below_conduction_band_eV": 1.33}, {"charges": "+1/0", "above_valence_band_eV": 2.37, "below_conduction_band_eV": 1.19}], "formation_energy_with_fermi_level_at_valence_band_top_eV": {"+2": -2.34, "+1": -0.11, "0": 2.26}, "formation_energy_with_fermi_level_in_mid_gap_eV": 1.22, "growth_for_these_energies": {"favours_the_defect": "most", "chemical_potentials_from_elements_at_0_K_eV": {"O": -2.01}, "in_equilibrium_with": ["the phases into which the crystal would decompose, in its place", "solid AlSbO₄ from OQMD", "solid AlSbO₃ from Alexandria"]}, "opposite_growth": {"chemical_potentials_from_elements_at_0_K_eV": {"O": -1.1}, "in_equilibrium_with": ["the phases into which the crystal would decompose, in its place", "O₂ gas at 1000 K and 1 bar"], "adds_to_formation_energy_eV": 0.91}, "unpaired_electrons": {"+2": 0, "+1": 1, "0": 0}, "capture_of_a_carrier": {"charge_before": 1, "captures": "hole", "zero_phonon_line_eV": 2.23, "relaxation_energy_eV": 1.17, "mean_phonon_energy_meV": 49, "huang_rhys_factor": 23.8, "classical_barrier_to_nonradiative_capture_eV": 0.24, "emission_peak_if_radiative_eV": 1.06, "emission_width_at_300_K_eV": 0.66}}, "ground_state": {"method": "r²SCAN", "program": "our DFT code", "energy_above_hull_meV_per_atom": 42, "magnetic_order": "none"}, "notes_on_the_results": {"notes": ["Aligned by the mean electrostatic potential, HSE06's valence-band top lies 0.89 eV below r²SCAN's, and its conduction-band bottom 0.17 eV above r²SCAN's, whose gap is 2.49 eV with the supercell's settings. These values leave out spin–orbit coupling, which hardly changes the ground state's gap. Unless it is said below, a deep level stays put while those edges move, so its depth changes by that edge's shift.", "At a charge of +2, its nearest Al (at first 1.90 Å away) moves about 0.25 Å outwards, its nearest Sb (at first 1.98 Å away) moves about 0.25 Å outwards, and its nearest Sn (at first 2.09 Å away) moves about 0.3 Å outwards. At a charge of +1, with one unpaired electron and 71% of the atoms' spin on one Sb and four O, its nearest Al (at first 1.90 Å away) moves about 0.25 Å outwards, its nearest Sb (at first 1.98 Å away) moves about 0.05 Å inwards, and its nearest Sn (at first 2.09 Å away) moves about 0.2 Å outwards. At a charge of 0, its nearest Al (at first 1.90 Å away) moves about 0.2 Å outwards, its nearest Sb (at first 1.98 Å away) moves about 0.25 Å inwards, and its nearest Sn (at first 2.09 Å away) moves about 0.05 Å outwards.", "These energies put the crystal 42 meV per atom above its competing phases of other formulas, so it is taken as level with them, which narrows the chemical potentials' range or fixes them.", "At a charge of +1 the defect can capture a hole from the valence-band top, which frees 2.23 eV. The atoms then move, by 3.7 amu^½ Å in mass-weighted distance, and give 1.17 eV to phonons, so the emission peaks at 1.06 eV. Of that relaxation, 0.32 eV is the correction for the cell's size, mostly for the ions' polarisation beyond it. The motion and its forces are only those within the cell. By the forces that set off that motion, the phonons' mean energy is 49 meV, and so the Huang–Rhys factor is 24. That makes the band 0.56 eV wide at half its height in the cold, and 0.66 eV at 300 K. The two states' parabolas cross 0.24 eV up, which is the classical barrier to capture without light. Any error in HSE06's gap passes into these energies. Stiff modes rule the phonons' mean energy, so the Huang–Rhys factor is a lower bound. The hole is taken from its band's edge, though by this method it first traps itself in this crystal, by 0.66 eV, which would lower the zero-phonon line by as much. In our tests in GaN, this method's emission peaks were 0.15 to 0.9 eV too low.", "No run was made at a negative charge, since the search stops where PBEsol shows no level of the defect's own for more electrons, so such a state isn't ruled out.", "O₂ is taken as no richer than at 1000 K and 1 bar, and all else is at 0 K. With the Fermi level less than 1.17 eV above the valence-band top its energy is below zero, so it would form until it had pushed the Fermi level back.", "The charge +1 is stable by only 0.07 eV, which is within this method's error, so it may not be stable at all. HSE06 often makes so wide a gap too narrow, by a few tenths of an eV or, in the widest, by over 2 eV, so levels may lie further from one edge or both than is given, and one just inside the true gap may be missed. The edges' error also passes into the formation energies of charged states, and of those with a shallow or localised carrier."]}, "run_times": {"this_property": ["Our DFT code, r²SCAN single point (18 atoms, 75 k-points): 11 s on 4 vCPUs (Intel Xeon).", "Our DFT code, HSE06 single point with band energies (18 atoms, 75 k-points, bands at 1 k-point): 76 s on 16 vCPUs (Intel Xeon).", "Our DFT code, r²SCAN single point with band energies (18 atoms, 144 k-points, bands at 4 k-points): 13 s on 4 vCPUs (Intel Xeon).", "Our DFT code, r²SCAN DFPT Γ-point phonons, permittivity and Born charges with their ground state (18 atoms, 75 k-points, further k-points of its own for the field's response): 55 s on 16 vCPUs (Intel Xeon).", "pydefect, finite-size charge corrections, 8 runs: 2 to 3 s each on 4 vCPUs (AMD EPYC), summing to 18 s.", "Its runs, timed or not, include those on the perfect crystal, and any on an element, but not those behind its hull of competing phases."]}}